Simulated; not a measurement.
{"formula": "Na6O(PO4)Cl", "space_group": "F-43m", "property": "electric field gradients and quadrupole couplings", "method": {"name": "r²SCAN", "program": "dft", "known_error": "In our tests on 74 crystals, 83 quadrupole couplings of various elements lay typically 10% from the measured ones, and within 25% four times in five, though small ones can be far off."}, "notes": ["The gradients are for atoms at rest. Vzz is the tensor's principal value of largest size. A coupling is the size of eQVzz/h, for the isotope's tabulated quadrupole moment Q (Stone, IAEA, INDC(NDS)-0833, 2021). A site's number counts its element's sites in the structure's order.", "The remaining notes are on the crystal's structure and ground state.", "The gap in r²SCAN is typically 20 to 30% too narrow, by our tests."], "values": {"sites": {"Na": {"Vzz_1e21_V_per_m2": 2.63, "asymmetry": 0.17, "Vzz_axis": "along ⟨110⟩", "isotope": "23Na", "quadrupole_coupling_size_MHz": 6.62, "highest_NQR_line_MHz": 3.32}, "P": {"Vzz_1e21_V_per_m2": 0.0}, "O1": {"Vzz_1e21_V_per_m2": 0.0}, "O2": {"Vzz_1e21_V_per_m2": 9.04, "asymmetry": 0.0, "isotope": "17O", "quadrupole_coupling_size_MHz": 5.6, "highest_NQR_line_MHz": 1.68}, "Cl": {"Vzz_1e21_V_per_m2": 0.0}}}, "structure": {"cell": {"a": 9.339}, "sites": [["Na", "24f", 0.2361, 0, 0], ["P", "4c", 0.25, 0.25, 0.25], ["O", "4a", 0, 0, 0], ["O", "16e", 0.3459, 0.3459, 0.3459], ["Cl", "4d", 0.75, 0.75, 0.75]], "relaxed_in": "r²SCAN", "starting_structure": "a calculated one, made by putting other elements into a structure from the Materials Project or the Crystallography Open Database and relaxing it with the learned potential PET-OMat"}, "ground_state": {"method": "r²SCAN", "program": "dft", "energy_above_hull_meV_per_atom": 28, "magnetic_order": "none"}, "run_times": {"this_property": ["r²SCAN single point with electric field gradients (13 atoms, 6×6×6 k-mesh): 12 s on 4 vCPUs (Intel Xeon)."]}}